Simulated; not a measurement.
{"formula": "La2ScRhO6", "space_group": "P2_1/c", "property": "lattice thermal conductivity", "of": {"temperature_K": 600}, "method": {"name": "the phonons' Boltzmann equation with three-phonon, four-phonon and isotope scattering, and wave-like tunnelling between branches, on forces from r²SCAN", "program": "The DFT code, phono3py 4.13 and FourPhonon 1.3, with our own scripts for the force constants", "known_error": "In our test of r²SCAN near 300 K on 7 crystals with such strongly damped phonons, it was typically a factor of 1.4 from the measured value, and mostly too low."}, "notes": ["The crystal is taken as perfectly ordered, and any mixing of its elements on one kind of site, as in a solid solution, would usually lower the conductivity, and greatly if their masses differ widely.", "The conductivity is a mean over directions, for the perfect lattice as it is at 0 K, whether or not that survives to this temperature.", "The force constants were fitted to the forces in 70 randomly displaced supercells, with Born charges found by perturbation theory with r²SCAN.", "The strongest bonds set the cubic forces' share, which says little of a loosely held atom.", "The carriers' medians are weighted by the heat that each mode carries, and that of the free path needn't be the product of the other two. These medians follow whichever modes still carry the heat, so more scattering can raise them.", "Branches are counted from the lowest at each wavevector.", "The phonons' mesh has 315 wavevectors, and a listed mode's share of the heat is that of all its equivalent wavevectors together. The modes nearest Γ also stand for the longer waves that the mesh misses, so their shares, and those of the lowest frequencies, depend on the mesh.", "Tunnelling between branches is in the conductivity, and is left out of the shares of the heat and of the medians.", "Wavevectors q are in the reciprocal axes of the conventional cell.", "The remaining notes are on the crystal's structure and ground state.", "In our tests on compounds of Rh, Ir, Pd, Pt or Au with oxygen or a halogen, the gap in r²SCAN was typically 30 to 50% narrower than HSE06's, which may itself be too wide."], "caution": "Some of these results are doubtful; see the notes after them.", "values": {"conductivity_W_per_m_K": 2.6, "conductivity_by_axis_W_per_m_K": {"a": 2.6, "b": 2.4, "c": 2.6}, "principal_conductivities_W_per_m_K": [2.4, 2.6, 2.7], "isotopically_pure_conductivity_W_per_m_K": 2.6, "conductivity_in_100_nm_grains_W_per_m_K": 2.0, "conductivity_by_axis_within_one_100_nm_grain_W_per_m_K": {"a": 2.0, "b": 2.0, "c": 2.0}, "frequency_below_which_heat_is_carried_in_100_nm_grains_cm-1": {"50%": 60, "90%": 201}, "percent_of_heat_by_the_lowest_three_branches_in_100_nm_grains": 73, "lattice_thermal_diffusivity_mm2_per_s": 0.85, "isochoric_heat_capacity_MJ_per_m3_K": 3.04, "heat_carriers": {"median_free_path_nm": 27, "median_speed_km_per_s": 3.1, "median_lifetime_ps": 7.6, "percent_of_heat_capacity_that_carries_half_the_heat": 0.33}, "frequency_below_which_heat_is_carried_cm-1": {"50%": 49, "90%": 163}, "percent_of_heat_by_frequency_cm-1": {"0 to 50": 50, "50 to 100": 34, "100 to 150": 5, "150 to 200": 4, "200 to 250": 1, "250 to 300": 2, "over 300": 5}, "percent_of_heat_by_branch": {"1": 28, "2": 26, "3": 27, "4": 1, "5": 2, "6": 1, "7 to 60": 15}, "modes_that_carry_the_most_heat": [{"branch": 3, "at": "q = (1/9, 0, 0)", "equivalent_wavevectors": 2, "frequency_cm-1": 49, "speed_km_per_s": 5.9, "lifetime_ps": 18, "percent_of_heat": 5.5}, {"branch": 3, "at": "q = (1/9, 0, −1/5)", "equivalent_wavevectors": 2, "frequency_cm-1": 47, "speed_km_per_s": 6.0, "lifetime_ps": 17, "percent_of_heat": 5.0}, {"branch": 3, "at": "q = (0, 0, 1/5)", "equivalent_wavevectors": 2, "frequency_cm-1": 56, "speed_km_per_s": 6.3, "lifetime_ps": 8.6, "percent_of_heat": 3.1}, {"branch": 3, "at": "q = (0, 1/7, 1/5)", "equivalent_wavevectors": 4, "frequency_cm-1": 71, "speed_km_per_s": 5.1, "lifetime_ps": 7.1, "percent_of_heat": 3.0}, {"branch": 3, "at": "q = (0, 1/7, 0)", "equivalent_wavevectors": 2, "frequency_cm-1": 47, "speed_km_per_s": 5.0, "lifetime_ps": 11, "percent_of_heat": 2.8}, {"branch": 2, "at": "q = (0, 1/7, 0)", "equivalent_wavevectors": 2, "frequency_cm-1": 33, "speed_km_per_s": 3.7, "lifetime_ps": 17, "percent_of_heat": 2.5}, {"branch": 1, "at": "q = (1/9, 0, −1/5)", "equivalent_wavevectors": 2, "frequency_cm-1": 24, "speed_km_per_s": 3.6, "lifetime_ps": 23, "percent_of_heat": 2.4}, {"branch": 3, "at": "q = (1/9, 1/7, −1/5)", "equivalent_wavevectors": 4, "frequency_cm-1": 71, "speed_km_per_s": 5.3, "lifetime_ps": 5.3, "percent_of_heat": 2.4}], "heat_capacity_weighted_anharmonic_linewidth_percent_of_frequency": 4.9, "cubic_forces_at_classical_thermal_displacements_percent_of_harmonic": 21, "four_phonon_percent_of_heat_carrying_phonons_scattering": 10, "tunnelling_percent_of_conductivity": 22}, "structure": {"cell": {"a": 5.618, "b": 5.716, "c": 9.741, "beta": 124.95}, "sites": [["La", "4e", 0.2611, 0.0455, 0.7507], ["Sc", "2a", 0, 0, 0], ["Rh", "2d", 0.5, 0, 0.5], ["O", "4e", 0.1636, 0.0239, 0.2518], ["O", "4e", 0.255, 0.7062, 0.0472], ["O", "4e", 0.3422, 0.2083, 0.0461]], "relaxed_in": "r²SCAN", "starting_structure": "a guess, made by putting other elements into another crystal's structure, and relaxing or resizing it with learned potentials"}, "ground_state": {"method": "r²SCAN", "program": "dft", "energy_above_hull_meV_per_atom": 0, "magnetic_order": "none"}, "notes_on_the_results": {"notes": ["The direction of the lowest principal value lies along b.", "The conductivity would be 9% higher without four-phonon scattering, and unchanged in the relaxation-time approximation.", "Our own correction for the longest sound waves, which phono3py's mesh samples poorly, gives 16% of the conductivity.", "The grains' walls are taken to scatter every phonon. The conductivity in grains includes 0.57 W/(m K) of tunnelling, which was calculated again with the walls' scattering added to the modes' widths. The values by axis within one grain include tunnelling.", "Tunnelling isn't calculated again for the mean values without four-phonon scattering and with one isotope of each element, but is held at 0.57 W/(m K).", "By the fitted force constants, the lowest optical mode at Γ is 81 cm⁻¹, with 89% of its kinetic energy on La; and the lowest mode of the waves that double the cell, at q = (0, 0, 1/2), is 59 cm⁻¹, moving the atoms mostly along a, with 66% of its kinetic energy on La, 14% on O and 13% on Rh. A mode can be low because its atoms are heavy, so these shares needn't show which atom is held most loosely.", "At 600 K its phonons are strongly damped. Heat then also shifts their frequencies, which is left out, and can change the value by a third or more.", "A separate calculation of its harmonic spectrum, by frozen waves, found no imaginary mode at its own wavevectors."]}, "run_times": {"this_property": ["Drawing of randomly displaced supercells: 2 s on 4 vCPUs (AMD EPYC).", "r²SCAN single point, 74 runs: from 9 s (60 atoms, 6 k-points) to 75 s (100 atoms, 2×2×2 k-mesh) on 16 vCPUs (AMD EPYC), summing to 22 min.", "r²SCAN DFPT permittivity and Born charges with their ground state (20 atoms, 60 k-points, further k-points of its own for the field's response): 43 s on 16 vCPUs (AMD EPYC).", "phono3py and FourPhonon, phonon Boltzmann transport with three-phonon scattering and randomly sampled four-phonon processes, after a fit of force constants to given forces (20 atoms, 315 three-phonon q-points): 5.3 min on 16 vCPUs (AMD EPYC).", "Together these used 7.4 vCPU-hours."]}}